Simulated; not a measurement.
{"formula": "FeIr2", "space_group": "C2/m", "property": "relaxed structure and formation energy", "method": {"name": "r²SCAN", "program": "dft", "known_error": "On magnetic metals in our tests, it missed measured formation enthalpies by 0.08 eV per atom and volumes by 2% on average. Its competing phases and elements may have used one too. Put on one zero, their energies agreed within 0.13 meV per atom in nine of ten, but about one magnetic run in fifty ended in another state."}, "notes": ["A learned potential took the relaxation's first steps, and DFT finished it. No distortion of lower symmetry was looked for, except any that an order of spins or orbitals brings, so the crystal may be unstable against one.", "The values with spin–orbit coupling rest on a further run, with no atom moved and the spins started along c. All the others leave it out.", "The hull is built from a list of measured and predicted phases of these elements, in the same method. Most of those were relaxed by a learned potential and then loosely by DFT, which in a few left the potential's cell as it was.", "In our tests the cohesive energies of 22 transition metals missed by 0.4 eV per atom on average, and a compound carries its elements' errors in proportion.", "The states at the Fermi level are averaged over about 0.1 eV.", "A label such as Ir1 counts that element's sites, in the structure's order.", "The formation energy is relative to ferromagnetic bcc Fe and fcc Ir.", "Our list of phases has no other structure of this formula, so none was compared.", "r²SCAN puts the magnetic metals Cr, Fe and Co too low in energy beside many of their compounds, so one that has been made can seem unstable, most of all where that element is among its competing phases. In our tests, the formation energies of CoSb, Co₂P, Zr₂Co, HfCo₂, FeGe, FeSi and Cr₃Si lay about 0.1 to 0.2 eV per atom above measured ones, but those of Pt's alloys with Cr or Fe (CrPt₃, FePt, FePt₃ and Fe₃Pt) lay about as far below.", "r²SCAN can give a metal moments that are too large, or that the real one lacks, and can choose the wrong order."], "structure": {"cell": {"a": 9.765, "b": 2.714, "c": 6.364, "beta": 104.94}, "sites": [["Fe", "4i", 0.032, 0, 0.3036], ["Ir", "4i", 0.31, 0, 0.3669], ["Ir", "4i", 0.3624, 0, 0.9753]], "relaxed_in": "r²SCAN", "before_relaxation": {"source": "a calculated one from the Alexandria database", "space_group": "C2/m", "cell": {"a": 9.809, "b": 2.714, "c": 6.356, "beta": 104.92}, "sites": [["Fe", "4i", 0.0293, 0, 0.3071], ["Ir", "4i", 0.3109, 0, 0.3674], ["Ir", "4i", 0.3636, 0, 0.973]]}}, "values": {"formation_energy_eV_per_atom": -0.093, "energy_above_hull_meV_per_atom": 50, "cohesive_energy_eV_per_atom": 6.4, "band_gap_eV": 0.0, "states_at_fermi_level_per_eV_per_atom": 0.7, "unenhanced_sommerfeld_coefficient_mJ_per_K2_per_mol_of_atoms": 1.64, "density_g_per_cm3": 17.95, "volume_Å3_per_atom": 13.58, "magnetic_order": "antiferromagnetic", "kind_of_order_is_decided_in_this_method": true, "net_moment_μB_per_formula_unit": 0.0, "formation_energy_with_spin_orbit_eV_per_atom": -0.096, "band_gap_with_spin_orbit_eV": 0.0, "states_at_fermi_level_with_spin_orbit_per_eV_per_atom": 0.73, "dimensions_of_bonding": 3, "is_polar": false, "nearest_neighbours_Å": {"Ir–Ir": 2.62, "Fe–Ir": 2.64}, "neighbours": {"Fe": "9 Ir at 2.64 to 2.68 Å and 3 Fe (2 at 2.71 and 1 at 2.73 Å) [anticuboctahedron]", "Ir1": "5 Fe (3 at 2.64 and 2 at 2.67 Å) and 7 Ir (3 at 2.67, 2 at 2.71 and 2 at 2.74 Å) [anticuboctahedron]", "Ir2": "8 Ir at 2.62 to 2.74 Å and 4 Fe (2 at 2.65 and 2 at 2.68 Å) [anticuboctahedron]"}, "lowest_mixture_of_other_formulas": [{"formula": "FeIr", "space_group": "Pm-3m", "share_of_atoms": 0.556, "formation_energy_eV_per_atom": -0.2, "structure_is_by_analogy": true}, {"formula": "FeIr7", "space_group": "Fm-3m", "share_of_atoms": 0.444, "formation_energy_eV_per_atom": -0.071, "structure_is_from": "Alexandria"}], "energy_above_that_mixture_meV_per_atom": 50}, "notes_on_the_results": {"notes": ["The relaxed crystal is itself among the listed phases, one from Alexandria."]}, "run_times": {"relaxation_and_ground_state": ["The learned potential PET-OMat, first guess at the structure, which DFT may not use (6 atoms): 9 s on 4 vCPUs (AMD EPYC).", "r²SCAN single point, 4 runs (6 atoms): from 8 s (120 k-points, spin-polarised) to 24 s (576 k-points, spin-polarised, light settings) on 4 vCPUs (AMD EPYC), summing to 63 s.", "r²SCAN single point, 13 runs (spin-polarised): from 7 s (12 atoms, 288 k-points, light settings) to 39 s (12 atoms, 540 k-points) on 16 vCPUs (AMD EPYC), summing to 3.8 min.", "r²SCAN relaxation, 3 runs (spin-polarised): from 18 s (12 atoms, 240 k-points, 5 steps) to 24 s (12 atoms, 240 k-points, 6 steps) on 16 vCPUs (AMD EPYC), summing to 62 s.", "r²SCAN single point with band energies (12 atoms, 540 k-points, bands at 377 k-points, spin-polarised): 49 s on 16 vCPUs (AMD EPYC).", "r²SCAN single point with density of states (12 atoms, 135 k-points, 1,080-point k-mesh for the density of states, spin-polarised): 26 s on 16 vCPUs (AMD EPYC).", "r²SCAN+SOC single point with density of states (12 atoms, 135 k-points, 1,080-point k-mesh for the density of states): 5.3 min on 16 vCPUs (AMD EPYC).", "Together these used 3.1 vCPU-hours."]}}